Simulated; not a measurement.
{"formula": "Fe5GaAl2", "space_group": "I4/mmm", "property": "electric field gradients and quadrupole couplings", "method": {"name": "r²SCAN", "program": "dft", "known_error": "In our tests on 74 crystals, none a known magnet or with a U, 83 quadrupole couplings lay typically 10% from the measured ones, but small ones can be far off, and in four salts with nearly degenerate d orbitals Fe's Mössbauer splittings were mostly 1.6 to 3 times too large."}, "notes": ["The gradients are for atoms at rest. Vzz is the tensor's principal value of largest size. A coupling is the size of eQVzz/h, for the isotope's tabulated quadrupole moment Q (Stone, IAEA, INDC(NDS)-0833, 2021). A site's number counts its element's sites in the structure's order.", "The gradients are those of the magnetic state, whose order, uneven filling of the orbitals or slight distortion can give a site a gradient or an asymmetry that the structure's symmetry forbids. Where it makes a site's atoms differ, the largest is given. An NQR line leaves out the hyperfine field of that order, which would split it.", "The remaining notes are on the crystal's structure and ground state.", "r²SCAN puts the magnetic metals Cr, Fe and Co too low in energy beside many of their compounds, so one that has been made can seem unstable, most of all where that element is among its competing phases.", "r²SCAN can give a metal moments that are too large, or that the real one lacks, and can choose the wrong order."], "caution": "Some of these results are doubtful; see the notes after them.", "values": {"sites": {"Fe1": {"Vzz_1e21_V_per_m2": 1.74, "asymmetry": 0.0}, "Fe2": {"Vzz_1e21_V_per_m2": -4.36, "asymmetry": 0.41}, "Ga": {"Vzz_1e21_V_per_m2": -3.27, "asymmetry": 0.0, "isotope": "69Ga", "quadrupole_coupling_size_MHz": 13.5, "highest_NQR_line_MHz": 6.76}, "Al": {"Vzz_1e21_V_per_m2": -0.84, "asymmetry": 0.21, "Vzz_axis": "at right angles to c", "isotope": "27Al", "quadrupole_coupling_size_MHz": 2.97, "highest_NQR_line_MHz": 0.884}}}, "structure": {"cell": {"a": 6.108, "c": 5.379}, "sites": [["Fe", "2a", 0, 0, 0], ["Fe", "8f", 0.25, 0.25, 0.25], ["Ga", "2b", 0, 0, 0.5], ["Al", "4c", 0, 0.5, 0]], "relaxed_in": "r²SCAN", "starting_structure": "a calculated one from the Alexandria database"}, "ground_state": {"method": "r²SCAN", "program": "dft", "energy_above_hull_meV_per_atom": 92, "magnetic_order": "ferromagnetic"}, "notes_on_the_results": {"notes": ["By Löwdin's projections, Al's p orbital along the axis of Vzz holds 1.02 electrons, and the two across it 0.82 each on average. These counts move charge from anions to cations, so they compare only between sites with like neighbours, and to about 0.03 electron. In our tests such counts followed large changes of a gradient, but not always those of about 10%.", "At Fe1, Fe2 and Ga, a coarser mesh of k-points may change the gradient by up to a quarter, or by 0.04 × 10²¹ V/m² where it is small."]}, "run_times": {"this_property": ["r²SCAN single point with electric field gradients, 2 runs (8 atoms, spin-polarised): 32 s (1,944 k-points) and 60 s (16×16×16 k-mesh) on 16 vCPUs (AMD EPYC).", "r²SCAN single point (8 atoms, 864 k-points, spin-polarised): 58 s on 4 vCPUs (AMD EPYC).", "Together these used 28 vCPU-minutes."]}}